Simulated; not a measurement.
{"formula": "Fe3Ni", "space_group": "P2/m", "property": "electric field gradients and quadrupole couplings", "method": {"name": "r²SCAN", "program": "our DFT code", "known_error": "In our tests on 74 crystals, none a known magnet or with a U, 83 quadrupole couplings lay typically 10% from the measured ones, but small ones can be far off, and in four salts with nearly degenerate d orbitals Fe's Mössbauer splittings were mostly 1.6 to 3 times too large."}, "notes": ["The gradients are for atoms at rest. Vzz is the tensor's principal value of largest size. A coupling is the size of eQVzz/h, for the isotope's tabulated quadrupole moment Q (Stone, IAEA, INDC(NDS)-0833, 2021). A site's number counts its element's sites in the structure's order.", "The gradient at Ni is less sure than the known error says. In our repeats of gradients over 0.3 × 10²¹ V/m² that passed our other checks, our DFT code's and VASP's sizes differed by over a quarter at 17 of 48 sites of Ni and 12 of 44 of Ir, against 4% of all others.", "The gradients are those of the magnetic state, whose order, uneven filling of the orbitals or slight distortion can give a site a gradient or an asymmetry that the structure's symmetry forbids. Where it makes a site's atoms differ, the largest is given. An NQR line leaves out the hyperfine field of that order, which would split it.", "The remaining notes are on the crystal's structure and ground state.", "r²SCAN puts the magnetic metals Cr, Fe and Co too low in energy beside many of their compounds, so one that has been made can seem unstable, most of all where that element is among its competing phases.", "r²SCAN can give a metal moments that are too large, or that the real one lacks, and can choose the wrong order."], "caution": "Some of these results are doubtful; see the notes after them.", "structure": {"cell": {"a": 2.466, "b": 4.026, "c": 4.713, "beta": 100.17}, "sites": [["Fe", "1a", 0, 0, 0], ["Fe", "2n", 0.2473, 0.5, 0.7519], ["Ni", "1g", 0.5, 0, 0.5]], "relaxed_in": "r²SCAN", "starting_structure": "a calculated one from the Alexandria database"}, "values": {"sites": {"Fe1": {"Vzz_1e21_V_per_m2": 3.49, "asymmetry": 0.68}, "Fe2": {"Vzz_1e21_V_per_m2": 2.09, "asymmetry": 0.18}, "Ni": {"Vzz_1e21_V_per_m2": -1.02, "asymmetry": 0.99, "isotope": "61Ni", "quadrupole_coupling_size_MHz": 4.0, "highest_NQR_line_MHz": 2.31}}}, "ground_state": {"method": "r²SCAN", "program": "our DFT code", "energy_above_hull_meV_per_atom": 28, "magnetic_order": "ferromagnetic"}, "notes_on_the_results": {"notes": ["By Löwdin's projections, Ni's d orbitals hold 8.76 electrons, and dxy + dx²−y² − (dxz + dyz)/2 − dz² is −0.04, with z along the axis of Vzz. These counts move charge from anions to cations, so they compare only between sites with like neighbours, and to about 0.03 electron. A positive imbalance makes Vzz more positive, but uneven p orbitals, which aren't counted, often outweigh it.", "At Fe1 and Fe2, a coarser mesh of k-points may change the gradient by up to a quarter, or by 0.04 × 10²¹ V/m² where it is small.", "Where the asymmetry is near 1, Vzz's sign and axis say little."]}, "run_times": {"this_property": ["Our DFT code, r²SCAN single point with electric field gradients, 2 runs (4 atoms, spin-polarised): 2.2 min (8,788 k-points) and 4.0 min (22,496 k-points) on 16 vCPUs (AMD EPYC).", "Our DFT code, r²SCAN single point (4 atoms, 4,620 k-points, spin-polarised): 69 s on 16 vCPUs (AMD EPYC).", "Together these used 2.0 vCPU-hours."]}}